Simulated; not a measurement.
{"formula": "ZrNiIr", "space_group": "P6_3/mmc", "property": "plasma frequency and Fermi velocity", "method": {"name": "r²SCAN", "program": "The DFT code and BoltzTraP2 26.3.1", "known_error": "In our tests on 28 metals, its plasma frequencies missed the measured ones by 13% in the median and were mostly too high, most of all in the magnets Fe and FeSn, at 1.7 and 2.6 times the measured."}, "notes": ["BoltzTraP2 interpolated the bands from 1183 irreducible k-points. The sums over the Fermi surface are at 300 K, without spin–orbit coupling. The plasma frequency is Drude's, unscreened. All electrons are taken to have one mean free path λ, which isn't calculated. Correlations that make electrons heavier are left out."], "values": {"plasma_frequency_eV": 4.42, "rms_fermi_velocity_1e5_m_per_s": 4.61, "resistivity_times_mean_free_path_1e-16_ohm_m2": 12.3, "lowest_plasma_frequency_eV": 4.15, "highest_plasma_frequency_eV": 4.9, "resistivity_times_mean_free_path_along_best_axis_1e-16_ohm_m2": 9.98, "resistivity_times_mean_free_path_along_worst_axis_1e-16_ohm_m2": 14.0}, "structure": {"cell": {"a": 4.354, "c": 5.468}, "sites": [["Zr", "2c", "1/3", "2/3", 0.25], ["Ni", "2d", "1/3", "2/3", 0.75], ["Ir", "2a", 0, 0, 0]], "relaxed_in": "r²SCAN", "starting_structure": "a calculated one from the Open Quantum Materials Database"}, "ground_state": {"method": "r²SCAN", "program": "dft", "energy_above_hull_meV_per_atom": 0, "magnetic_order": "none"}, "notes_on_the_results": {"notes": ["The plasma frequency is 4.15 eV in the ab plane and 4.90 along c, with a root mean square of 4.42. On their own k-mesh, these sums have 0.52 states per eV and atom at the Fermi level.", "The resistivity times λ is 14.0 × 10⁻¹⁶ Ω m² in the ab plane and 9.98 along c, with a harmonic mean of 12.3."]}, "run_times": {"this_property": ["r²SCAN single point with band energies, 5 runs (6 atoms, 567 k-points): from 8 s (bands at 80 k-points) to 21 s (bands at 320 k-points) on 4 vCPUs (AMD EPYC), summing to 80 s.", "r²SCAN single point with band energies, 2 runs (6 atoms, 567 k-points): 12 s (bands at 432 k-points) and 17 s (bands at 1,183 k-points) on 16 vCPUs (AMD EPYC).", "BoltzTraP2, band interpolation and Boltzmann transport, 4 runs (6 atoms, 4 bands): from 5 s (80 irreducible k-points) to 14 s (1,183 irreducible k-points) on 4 vCPUs (AMD EPYC), summing to 32 s.", "Together these used 15 vCPU-minutes."]}}